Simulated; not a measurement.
{"formula": "Tl2AlPu3O12", "space_group": "C2/m", "property": "band gap", "method": {"name": "HSE06, without phonons or spin–orbit coupling", "program": "dft", "known_error": "We have no test on such magnets, and in our tests on four magnetic dioxides of actinides HSE06 missed the measured gap by 0.3 eV on average."}, "notes": ["The least direct gap is taken within one spin.", "Spin–orbit coupling, which is left out, splits a partly filled f shell, and may change this gap markedly.", "Coordinates of k are in the reciprocal axes of the conventional cell.", "The remaining notes are on the crystal's structure and ground state.", "A partly filled 5f shell has several states in r²SCAN, and a calculation can end in one that is up to 0.1 eV per atom above the lowest, with another gap and another ranking of the magnetic orders. An order of the 5f electrons can distort a crystal far more here than it really does: in our tests it strained a cubic one by 3.5%.", "r²SCAN puts the filled 5f levels of plutonium too high and the empty ones too low, so the real gap may be much wider than r²SCAN's, as it was by 1.5 to 2 eV in our tests of three dioxides.", "r²SCAN can choose the wrong magnetic order, or give one to a crystal that really has none."], "caution": "The crystal's structure or ground state is in some doubt; see the notes after the results.", "values": {"band_gap_eV": 2.39, "gap_type": "indirect, but nearly direct", "valence_top_at": "Γ", "conduction_bottom_at": "zone-boundary point k = (1, 0, −0.5)", "least_direct_gap_eV": 2.41, "least_direct_gap_at": "Γ", "band_gap_with_spin_orbit_eV": null}, "structure": {"cell": {"a": 12.101, "b": 7.765, "c": 7.312, "beta": 119.87}, "sites": [["Tl", "4i", 0.3246, 0, 0.5142], ["Al", "2a", 0, 0, 0], ["Pu", "2c", 0, 0, 0.5], ["Pu", "4e", 0.25, 0.25, 0], ["O", "4i", 0.0538, 0, 0.2871], ["O", "4i", 0.3242, 0, 0.0764], ["O", "8j", 0.1234, 0.1755, 0.0585], ["O", "8j", 0.131, 0.1826, 0.6609]], "relaxed_in": "r²SCAN", "starting_structure": "a calculated one from the Alexandria database"}, "ground_state": {"method": "r²SCAN", "program": "dft", "energy_above_hull_meV_per_atom": 150, "band_gap_eV": 1.01, "band_gap_with_spin_orbit_eV": 0.78, "magnetic_order": "ferrimagnetic", "kind_of_order_is_decided_in_this_method": false}, "notes_on_the_results": {"notes": ["Both edges belong to the majority spin.", "HSE06 with spin–orbit coupling isn't set up here for magnets. The change that the coupling makes in r²SCAN would leave a gap of 2.16 eV, but what it does to this partly filled shell there needn't hold in HSE06.", "The remaining notes are on the crystal's structure and ground state.", "The crystal's relaxation moved far from the starting structure.", "The crystal's relaxation began in space group R-3m with 18 atoms in the primitive cell, and didn't keep that symmetry.", "The ground state's moments on plutonium are the spins alone, without the orbital moments that spin–orbit coupling brings. The real moments on plutonium, and their order, may be quite different, or they may vanish.", "Against the structure on which the magnetic orders were first compared, the lowest one's relaxation strains the crystal by up to 1.2% and shifts atoms by up to 0.73 Å."]}, "run_times": {"this_property": ["HSE06 single point with band energies, 2 runs (18 atoms, 3×3×3 k-mesh, bands at 7 k-points, spin-polarised): 5.1 to 12 min each on 16 vCPUs (Intel Xeon).", "PBEsol+U single point, 2 runs (18 atoms, 2×2×2 k-mesh, spin-polarised): 24 to 28 s each on 4 vCPUs (Intel Xeon).", "PBEsol+U search for the lowest filling of the orbitals (18 atoms, 2×2×2 k-mesh, spin-polarised, light settings): 1.8 min on 4 vCPUs (Intel Xeon).", "Together these used 4.7 vCPU-hours."]}}